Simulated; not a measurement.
{"formula": "Tl3Mg2VF9", "space_group": "P-3m1", "property": "orbital make-up of the electronic states", "method": {"name": "r²SCAN+U (U = 1 eV on V), with Löwdin's projections of the states", "program": "our DFT code", "known_error": "In our tests on eleven compounds of Cr to Ni, VASP's U, which acts on other orbitals than our DFT code's, gave the d states 1 to 9 points more of the valence edge, in one made the lowest empty state another band's, and moved the d states' centre up by up to 0.4 eV and the anion's p down by up to 0.6 in the five where those were compared, while another choice of orbitals often changes a share by 10 to 60% of itself."}, "notes": ["Our DFT code projects the states on free atoms' orbitals, made orthogonal by Löwdin's method, and our own script averages over energy, so counts and shares are approximate.", "A shell's centre is the mean energy of the middle 80% of its filled states, over all its element's atoms, and its marks are the means around their 10% and 90% points. Its count includes its share of the bonds, so a formally empty shell has one too.", "What a shell has below the lowest energy that is counted, as in the 2s bands of N, O and F, is left out, so its count can be short.", "Energies are from the valence-band top, and states are counted down to −12 eV, or −17 for Tl 6s. A shell may have gaps between its marks, so its centre is a mean and needn't be a level. Weight in a distant band can pull a mark far out, and the centre too.", "The U lowers the filled states of the shell that it acts on and raises the empty ones, so these figures depend on its size.", "The shares of the highest filled and the lowest empty state are means over any states that are degenerate with them. Those within 0.3 eV can differ, since a flatter band nearby can outweigh that state.", "The rest of the states lies in shells that aren't named, such as most elements' outer s, or in no orbital, as between the atoms. Most metals' empty p shells aren't projected on, so their neighbours' counts and shares take in part of that weight.", "These states are calculated without spin–orbit coupling, which would split Tl 6p.", "The remaining notes are on the crystal's structure and ground state.", "In our tests on five chlorides and bromides, the gap in r²SCAN with a U was up to 1.5 eV too narrow. We have tested no fluoride, whose gap may be several eV too narrow.", "With spin–orbit coupling a gap in r²SCAN+U is usually too narrow, so it needn't be nearer the real one than the gap without.", "r²SCAN+U can choose the wrong magnetic order, or give one to a crystal that really has none."], "caution": "The crystal's structure or ground state is in some doubt; see the notes after the results.", "structure": {"cell": {"a": 5.815, "c": 7.134}, "sites": [["Tl", "1a", 0, 0, 0], ["Tl", "2d", "1/3", "2/3", 0.3359], ["Mg", "2d", "1/3", "2/3", 0.8393], ["V", "1b", 0, 0, 0.5], ["F", "3e", 0.5, 0, 0], ["F", "6i", 0.1707, 0.8293, 0.673]], "relaxed_in": "r²SCAN+U (U = 1 eV on V)", "starting_structure": "a calculated one from the Alexandria database"}, "values": {"filled_shells": {"Tl 6s": {"electrons_per_atom": 1.9, "centre_eV": -4.43, "lower_mark_eV": -7.4, "upper_mark_eV": -2.7}, "Tl 6p": {"electrons_per_atom": 0.5, "centre_eV": -6.07, "lower_mark_eV": -7.1, "upper_mark_eV": -4.3}, "V 3d": {"electrons_per_atom": 3.4, "centre_eV": -0.66, "lower_mark_eV": -6.2, "upper_mark_eV": 0.0}, "F 2p": {"electrons_per_atom": 5.7, "centre_eV": -5.72, "lower_mark_eV": -7.2, "upper_mark_eV": -4.5}}, "shares_within_0.3_eV_of_the_valence_band_top_percent": {"V 3d": 91, "F 2p": 8}, "shares_within_0.3_eV_of_the_conduction_band_bottom_percent": {"Tl 6p": 76, "F 2p": 4, "V 3d": 4, "Tl 6s": 1, "the rest": 15}, "shares_of_the_highest_filled_state_percent": {"V 3d": 91, "F 2p": 9}, "shares_of_the_lowest_empty_state_percent": {"Tl 6p": 76, "V 3d": 4, "F 2p": 3, "the rest": 17}, "other_spins_edge_below_the_valence_band_top_eV": 2.56, "other_spins_edge_above_the_conduction_band_bottom_eV": 0.08, "top_and_bottom_have_opposite_spins": false}, "ground_state": {"method": "r²SCAN+U", "program": "our DFT code", "energy_above_hull_meV_per_atom": 7, "magnetic_order": "ferromagnetic", "kind_of_order_is_decided_in_this_method": false}, "notes_on_the_results": {"notes": ["The remaining notes are on the crystal's structure and ground state.", "The magnetic order is undecided, since the lowest states are too close to rank with confidence."]}, "run_times": {"this_property": ["Our DFT code, r²SCAN+U single point with density of states (15 atoms, 100 k-points, 968-point k-mesh for the density of states, spin-polarised): 31 s on 16 vCPUs (Intel Xeon)."]}}